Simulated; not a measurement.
{"formula": "K2UPuTe4", "space_group": "P2/m", "property": "relaxed structure and formation energy", "method": {"name": "r²SCAN+rVV10", "program": "dft", "known_error": "On compounds of Pa to Cm in our tests, with or without rVV10, it missed over 50 measured formation enthalpies by 0.07 to 0.08 eV per atom and 147 volumes by 2.2% on average."}, "notes": ["A learned potential took the relaxation's first steps, and DFT finished it. No distortion of lower symmetry was looked for, except any that an order of spins or orbitals brings, so the crystal may be unstable against one.", "The values with spin–orbit coupling rest on a further run, with no atom moved and the spins started along c. All the others leave it out. With Pa to Cm we haven't tested the coupling's effect on the formation energy against measurement, and it can differ much between functionals and between programs.", "The hull is built from a list of measured and predicted phases of these elements, in the same method. Most of those were relaxed by a learned potential and then loosely by DFT, which in a few left the potential's cell as it was.", "In our tests the cohesive energies of Th to Cm missed by up to 1 eV per atom.", "The density takes Pu's mass number as 244.", "A label such as K1 counts that element's sites, in the structure's order.", "The formation energy is relative to bcc K, α-U, distorted δ-Pu (not its usual form, antiferromagnetic in r²SCAN+rVV10, unlike the real metal) and trigonal Te.", "Our list of phases has no other structure of this formula, so none was compared.", "A partly filled 5f shell has several states in r²SCAN, and a calculation can end in one that is up to 0.1 eV per atom above the lowest, with another gap and another ranking of the magnetic orders. In our tests, r²SCAN's volumes for metals with moments on uranium, plutonium or americium ran from 6% too small to 15% too large.", "The moments on uranium and plutonium are the spins alone, without the orbital moment, which opposes the spin and is usually as large or larger. The real moments on uranium and plutonium, and their order, may be quite different, and in many such metals they vanish. With five 5f electrons plutonium's real moment is about 1 μB at most, and with six it is zero, so a larger spin here doesn't mean a larger real moment.", "Uranium and plutonium have no stable isotopes, so this crystal is radioactive.", "r²SCAN+rVV10 can give a metal moments that are too large, or that the real one lacks, and can choose the wrong order."], "caution": "Some of these results are doubtful; see the notes after them.", "structure": {"cell": {"a": 7.917, "b": 4.579, "c": 8.512, "beta": 108.16}, "sites": [["K", "1a", 0, 0, 0], ["K", "1e", 0.5, 0.5, 0], ["U", "1f", 0, 0.5, 0.5], ["Pu", "1g", 0.5, 0, 0.5], ["Te", "2m", 0.2378, 0, 0.7167], ["Te", "2n", 0.2609, 0.5, 0.2842]], "relaxed_in": "r²SCAN+rVV10", "before_relaxation": {"source": "a calculated one from the Alexandria database", "space_group": "P2/m", "cell": {"a": 7.88, "b": 4.544, "c": 8.64, "beta": 107.61}, "sites": [["K", "1a", 0, 0, 0], ["K", "1e", 0.5, 0.5, 0], ["U", "1f", 0, 0.5, 0.5], ["Pu", "1g", 0.5, 0, 0.5], ["Te", "2m", 0.2328, 0, 0.7103], ["Te", "2n", 0.2586, 0.5, 0.2896]]}}, "values": {"formation_energy_eV_per_atom": -1.361, "energy_above_hull_meV_per_atom": 0, "cohesive_energy_eV_per_atom": 4.06, "band_gap_eV": 0.0, "states_at_fermi_level_per_eV_per_atom": 0.27, "unenhanced_sommerfeld_coefficient_mJ_per_K2_per_mol_of_atoms": 0.64, "density_g_per_cm3": 6.06, "volume_Å3_per_atom": 36.65, "magnetic_order": "ferromagnetic", "kind_of_order_is_decided_in_this_method": false, "net_moment_μB_per_formula_unit": 8.0, "formation_energy_with_spin_orbit_eV_per_atom": -1.329, "band_gap_with_spin_orbit_eV": 0.0, "states_at_fermi_level_with_spin_orbit_per_eV_per_atom": 0.35, "dimensions_of_bonding": 3, "is_polar": false, "nearest_neighbours_Å": {"U–Te": 3.16, "Pu–Te": 3.17, "K–Te": 3.49}, "neighbours": {"K1": "6 Te (2 at 3.49 and 4 at 3.50 Å) [KTe₆ octahedron, angles 81 to 99°]", "K2": "6 Te (4 at 3.50 and 2 at 3.51 Å) [KTe₆ octahedron, angles 82 to 98°]", "U": "6 Te (2 at 3.16 and 4 at 3.17 Å) [UTe₆ octahedron]", "Pu": "6 Te (4 at 3.17 and 2 at 3.18 Å) [PuTe₆ octahedron]", "Te1": "2 U at 3.17 Å, 1 Pu at 3.18 Å and 3 K (1 at 3.49 and 2 at 3.50 Å)", "Te2": "1 U at 3.16 Å, 2 Pu at 3.17 Å and 3 K (2 at 3.50 and 1 at 3.51 Å)"}, "lowest_mixture_of_other_formulas": [{"formula": "KPuTe2", "space_group": "R-3m", "share_of_atoms": 0.5, "formation_energy_eV_per_atom": -1.457, "structure_is_from": "Alexandria"}, {"formula": "KUTe2", "space_group": "R-3m", "share_of_atoms": 0.5, "formation_energy_eV_per_atom": -1.249, "structure_is_from": "Alexandria"}], "energy_above_that_mixture_meV_per_atom": -8}, "notes_on_the_results": {"notes": ["The states at the Fermi level are averaged over about 0.1 eV. Its bands overlap so little that this average may be what gives it most of them, so they and the Sommerfeld coefficient are only rough.", "Through its 6 Te, U shares edges with 2 U and 4 Pu. Through its 6 Te, Pu shares edges with 4 U and 2 Pu. That count leaves out K.", "The magnetic order is undecided, since the lowest states are too close to rank with confidence.", "A distortion to a lower symmetry shifts atoms by up to 0.01 Å, which is averaged out in the structure that is given.", "It has no gap, as the valence and conduction bands overlap, by at least 0.05 eV. DFT can miss strong correlation in the 5f bands of uranium and plutonium, so the real states at the Fermi level may be quite different.", "With spin–orbit coupling it has no gap, as the valence and conduction bands, of both spins together, overlap by at least 0.08 eV. Without it there is none, as they overlap by at least 0.05 eV. The two overlaps come from different k-points, so a change in them needn't all be the coupling's."]}, "run_times": {"relaxation_and_ground_state": ["The learned potential PET-OMat, first guess at the structure, which DFT may not use (8 atoms): 13 s on 4 vCPUs (AMD EPYC).", "r²SCAN+rVV10 single point (8 atoms, 32 k-points, spin-polarised): 7.0 min on 4 vCPUs (Intel Xeon).", "r²SCAN+rVV10 single point, 12 runs (spin-polarised): from 41 s (8 atoms, 144 k-points, light settings) to 37 min (16 atoms, 80 k-points, light settings) on 16 vCPUs, summing to 1.7 h.", "r²SCAN+rVV10 single point, 2 runs (spin-polarised): 17 min (32 atoms, 36 k-points, light settings) and 17 min (16 atoms, 168 k-points) on 32 vCPUs (Intel Xeon).", "r²SCAN+rVV10 relaxation (8 atoms, 140 k-points, spin-polarised, 9 steps): 10 min on 16 vCPUs (Intel Xeon).", "r²SCAN+rVV10 relaxation, 4 runs (spin-polarised): from 24 min (16 atoms, 70 k-points, 7 steps) to 42 min (16 atoms, 168 k-points, 4 steps) on 32 vCPUs, summing to 2.2 h.", "r²SCAN+rVV10 relaxation, with its SCF unconverged, 4 runs (spin-polarised): from 4.7 min (16 atoms, 70 k-points) to 10 min (16 atoms, 168 k-points) on 16 vCPUs, summing to 27 min.", "r²SCAN+rVV10 single point, with its SCF unconverged (16 atoms, 80 k-points, spin-polarised, light settings): 5.6 min on 16 vCPUs (Intel Xeon).", "r²SCAN+rVV10 single point with band energies, 5 runs (8 atoms, 300 k-points, spin-polarised): from 3.0 min (bands at 236 k-points) to 9.5 min (bands at 22 k-points) on 16 vCPUs, summing to 36 min.", "r²SCAN+rVV10 single point with band energies, with its SCF unconverged (8 atoms, 300 k-points, bands at 32 k-points, spin-polarised): 4.8 min on 16 vCPUs (Intel Xeon).", "r²SCAN+rVV10 single point with density of states (8 atoms, 72 k-points, 576-point k-mesh for the density of states, spin-polarised): 5.4 min on 16 vCPUs (Intel Xeon).", "r²SCAN+rVV10+SOC single point with density of states (8 atoms, 72 k-points, 576-point k-mesh for the density of states): 11 min on 16 vCPUs (Intel Xeon).", "r²SCAN+rVV10+SOC single point with band energies (8 atoms, 72 k-points, bands at 19 k-points): 7.3 min on 16 vCPUs (Intel Xeon).", "Together these used 144 vCPU-hours."]}}